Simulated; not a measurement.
{"formula": "InTe", "space_group": "C2/m", "property": "band gap under pressure", "method": {"name": "r²SCAN+rVV10, from cells of slightly less and more volume with the shape and atoms relaxed, at 0 K", "program": "dft", "known_error": "In our tests of r²SCAN on nine mostly stiff crystals without moments, the gap's dE/d ln V was on average 1.0 eV from the measured one and its dE/dP 7 meV per GPa, though a soft crystal's error per GPa can be many times that."}, "notes": ["Its molecules, chains or layers are only weakly bound to one another, so the modulus, and any slope per GPa, is rough.", "The slopes leave out spin–orbit coupling, which can change them."], "caution": "Some of these results are doubtful; see the notes after them.", "values": {"gap_slope_with_pressure_meV_per_GPa": 7.5, "gap_slope_with_log_volume_eV": -0.11, "least_direct_gap_slope_with_log_volume_eV": 2.65, "hydrostatic_bulk_modulus_GPa": 15.1}, "measured": ["Measured on InTe (I4/mcm): bulk modulus 28.7 GPa (high-pressure diffraction)."], "structure": {"cell": {"a": 12.181, "b": 4.417, "c": 5.07, "beta": 109.17}, "sites": [["In", "4i", 0.1097, 0, 0.4605], ["Te", "4i", 0.3431, 0, 0.8542]], "relaxed_in": "r²SCAN+rVV10", "starting_structure": "a calculated one from the Alexandria database"}, "ground_state": {"method": "r²SCAN+rVV10", "program": "dft", "energy_above_hull_meV_per_atom": 31, "band_gap_eV": 0.4, "band_gap_with_spin_orbit_eV": 0.36, "magnetic_order": "none"}, "notes_on_the_results": {"notes": ["With 1% less and more volume (steps of 0.01 in ln V), and the shape and atoms relaxed, the pressure changes by +0.16 and −0.14 GPa, which is a bulk modulus of 15.1 GPa. Each 1% of volume changes a by −0.15%, b by −0.02% and c by 1.08%, and the angles too.", "The r²SCAN+rVV10 gap changes by +3 meV when squeezed and by +1 meV when stretched, so dE/d ln V is −0.11 eV and dE/dP is 7.5 meV per GPa. The two sides differ, so that slope is rough.", "The least direct gap changes by −25 meV when squeezed and by +28 meV when stretched, so its dE/d ln V is 2.65 eV and its dE/dP is −175.7 meV per GPa.", "A slope of under 1 eV in the volume is within the method's error, so even its sign is unsure.", "The remaining notes are on the crystal's structure and ground state.", "The crystal lies 31 meV per atom above another structure of this formula, one built by analogy with a form of InSe, in space group R3m.", "In r²SCAN+rVV10, a gap as narrow as this crystal's is often half the real one, or less."]}, "run_times": {"this_property": ["r²SCAN+rVV10 relaxation in a fixed cell, 7 runs (4 atoms, 320 k-points): from 5 s (3 steps) to 16 s (5 steps) on 16 vCPUs, summing to 72 s.", "r²SCAN+rVV10 single point with band energies, 3 runs (4 atoms, 200 k-points, bands at 80 k-points): 10 to 11 s each on 4 vCPUs (Intel Xeon), summing to 32 s.", "Together these used 21 vCPU-minutes."]}}